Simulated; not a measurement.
{"step": "Al(CH3)2Cl* → Al(CH3)2* + Cl*", "covered_by": "Cl*, 6 in the cell, or 5.9 a nm²", "face": "RhAl(110)", "about": "Part of a network of reactions for the thermal atomic layer deposition of RhAl on itself. The slab was cut from the crystal at rev-vdW-DF2's lattice (a = 2.990 Å), and is 6.4 Å thick, with its lowest 50% of atoms held and Al and Rh outermost. In rev-vdW-DF2 it had the lowest surface energy of 8 endings of 5 low-index faces that aren't polar, each in its smallest cell, at chemical potentials midway between those of the film's equilibria with its two neighbouring solids. In rev-vdW-DF2's tests of this slab with Cl, CO and an adatom, a finer k-mesh than the energies' moved an energy of adsorption by up to 0.04 eV (2.3%), a wider cell (where the site was the same) by 0.009 eV (0.5%), and more held layers by 0.06 eV (3.7%), where the percentages are of those energies' mean size.", "method": "Plane-wave PAW DFT in our DFT code. rev-vdW-DF2 made the structures and vibrations, from starts that learned potentials proposed, and r²SCAN+rVV10, optB88-vdW and RPBE are single points on those structures. optB88-vdW is close kin to rev-vdW-DF2, so their agreement shows little. RPBE has no dispersion, so it binds large fragments too weakly, to the slab and to each other. A star marks what is adsorbed. Energies are electronic, with no zero-point energy unless they say so. PET-MAD ran with D3 dispersion. The slab is Al32Rh32, with its lowest 32 atoms held, in a cell of 1.01 nm² by 25 Å, with a dipole correction. Its k-mesh is 2×2 shifted for structures and 3×3 for energies, which are extrapolated from a Gaussian smearing of 0.2 eV. Each energy had a search for lower electronic states. rev-vdW-DF2's also tested for a magnet, and the other methods have spin only where it found one. In a bond or a structure the slab's atoms are marked (s) and the layer's (l), and z is from the slab's highest atom under the layer alone. Atoms count as bonded within 1.22 times the sum of their covalent radii plus 0.1 Å, and hollows of different stacking aren't told apart. Wavenumbers are with the slab held still, so by the reduced mass the stretch of a bond to one of its atoms is too low, by up to about half where that atom is much the lighter. The layer is held still too, so the stretch of a heavy atom's bond to one of its light atoms can be several times too low. The layer's copies are spectators, and whatever the equation names is added to them. Every structure has that same count, which stay whole on the slab but are arranged anew, and its energy is taken against the layer alone, as its own search arranged it, which needn't be the lowest way. What is added can squeeze the spectators into the rest of a small cell, which can cost more than on a wide face at this coverage. Only a metal atom that is added, bare or in a complex, may bond to spectators, and not if one of its ligands is their like. Any other bond to one counts as another species, and so as another step. Whether such a layer would form, or last at a process's temperature, isn't tested here. Each reactant and product is at its lowest found, in a cell of its own with the whole layer. But Al(CH3)2Cl* was sought by landing the free molecule, so a lower form may lie behind a barrier. A path may pass through such a form, and the values still count from the given one.", "the_layer_alone_in_rev-vdW-DF2": {"copies_by_their_bonds": {"Cl to 1 Al and 1 Rh": 4, "Cl to 1 Al and 2 Rh": 2}}, "search": "The learned potential PET-MAD began 18 scans and 40 guesses with the bonds half made, tried tops in 64 further arrangements of the spectators, and refined the lowest. DFT tried 2 of its lowest paths, and a lower one may exist. Moves between sites, of the spectators too, are taken to be faster than the step.", "known_errors": ["Against 15 barriers of small molecules on Ru, Rh, Ir and NiAl, derived from measurements (three are those of functionals that match molecular beams, one of them RPBE), the mean absolute error was 0.41 eV (46% of the mean size) in rev-vdW-DF2, 0.50 (55%) in r²SCAN+rVV10, 0.35 (39%) in optB88-vdW and 0.16 (18%) in RPBE. On average rev-vdW-DF2 put the 7 from the gas 0.56 eV (77%) too low, the 5 splittings on the surface 0.29 eV (31%) too low and the 3 recombinations 0.28 eV (22%) too high. In rev-vdW-DF2, 29 differences between them of over 0.2 eV (0.87 on average) were 58% off, and 86% had the right sign. So rev-vdW-DF2 missed our pass mark (0.2 eV and 25%, with differences under 50% off and 85% right in sign). RPBE met it. Trends between faces are barely tested. No measured case had a halogen, a precursor or a large ligand, or was on Mo or a silicide.", "In all 26 whole reactions that were checked against tabulated enthalpies (of metal halides, carbonyls and RuO₄), all four methods put the way from the gaseous precursor to the film too far uphill, by a mean 1.6 to 1.9 eV a molecule (47% to 57% of the mean size). Their spread doesn't show this error, and how it's shared among the steps is unknown.", "That check is of clean faces. Among spectators only two values were checked, water's binding among O on Ru and CO's barrier to burning among O on Rh (with 0.44 of a layer, against the measured 0.5), and the mean absolute error was 0.18 eV (20% of the mean size) in rev-vdW-DF2, 0.33 (37%) in r²SCAN+rVV10, 0.18 (21%) in optB88-vdW and 0.27 (30%) in RPBE. These are too few for a pass.", "A lower arrangement may exist. A fragment that is no step's reactant has seldom had such a start.", "Of 161 random states and tops on covered faces, a search twice as long from another seed found one lower by over 0.1 eV for 29 (18%), by 1.12 eV at most, and only a higher one for 25. It found one for 1 of the 2 that had none.", "In 14 random cases with no spin in the narrower cells, VASP's r²SCAN+rVV10 gave the saddles' heights over their two ends within 0.008 eV of this program's on average (1.0% of their mean size), and 0.04 eV at worst."], "outcome": "On the lowest proposed path DFT couldn't converge this step's saddle, so the barrier is only an estimate, which may be too high or too low. The top is no stationary point: DFT relaxed it with its reacting coordinates held where PET-MAD's path was highest, and with springs on any other bond within the adsorbate that was about to part. ", "top_above_the_reactants_eV": {"clean": {"rev-vdW-DF2": 0.09, "r²SCAN+rVV10": 0.03, "optB88-vdW": 0.12, "RPBE": 0.14}}, "top_above_the_free_molecule_eV": {"clean": {"rev-vdW-DF2": -1.53, "r²SCAN+rVV10": -1.83, "optB88-vdW": -1.45, "RPBE": -0.42}}, "entrance": "PET-MAD pressed the molecule through the layer onto the slab and lifted it off in several ways, and DFT relaxed only the highest point of the lowest one or two, with the height of its centre held and springs that keep its bonds from stretching far, which can raise it. A point whose layer then moved by over 0.8 Å is passed over, so the easiest way in may be lower. It lay 3.8 Å from the slab, and at 0.07 eV against the free molecule in rev-vdW-DF2. So no clear barrier over the gas was seen, but the potential may hide one further in. The layer moved by up to 0.5 Å in that relaxation, so a point further in may lie higher.", "in_rev-vdW-DF2": {"apart": {"Al(CH3)2Cl*": "Al to 2 Al and 2 Rh; C to 1 Rh; Cl to 1 Al", "Cl*": "Cl to 1 Al and 2 Rh"}, "at_the_top": {"bonds_to_the_slab_Å": {"Al1–Rh(s)": [2.56, 2.98], "Al1–Al(s)": [2.81], "Cl10–Al(s)": [2.2]}, "own_bonds_Å": {"Al1–C2": 1.97, "Al1–C6": 1.99}, "bader_charge_e": -0.07, "bader_charges_e": {"Al1": 2.05, "C2": -0.69, "C6": -0.77, "Cl10": -0.75}, "work_function_eV": {"the_layer_alone": 5.65, "with_it": 5.56}, "to_the_nearest_spectators_Å": ["H7–Cl(l) 2.63", "H7–Cl(l) 2.72", "Al1–Cl(l) 3.06"], "structure_Å": "Al1 0.00 0.00 2.04; C2 1.16 -0.35 3.58; H3 0.80 -1.25 4.10; H4 2.24 -0.45 3.40; H5 1.00 0.51 4.25; C6 -1.76 0.60 2.75; H7 -2.61 1.03 2.21; H8 -2.16 -0.24 3.34; H9 -1.42 1.39 3.44; Cl10 -0.18 3.56 2.30; Al(s) -1.72 0.71 -0.06; Rh(s) 0.82 0.67 -0.29; Rh(s) -0.91 -1.72 -0.22; Al(s) -0.01 3.13 0.15; Cl(l) -3.96 3.27 1.86; Cl(l) -4.46 -0.90 1.74; Cl(l) -0.55 -3.01 1.91"}}, "notes": ["Al(CH3)2* is bonded to a spectator, which the reactant and the top weren't allowed to be. So the two sides aren't alike, and no energy or rate is taken from the products.", "In RPBE the reactant lies above the free molecule at this structure, so barriers and rates from that state mean little there."], "doubts": ["Some of these results are doubtful; see the notes after them."], "notes_on_the_results": {"doubts": ["In rev-vdW-DF2 2 of 6 starts of Al(CH3)2Cl* didn't stay as they were. The lowest of those became Al(CH3)2* + Cl*, 0.00 eV below the given state, which may be short-lived."]}, "run_times": ["a search for a fragment's layers with the learned potential PET-MAD (80 atoms): 2,173 s on 16 vCPUs (AMD EPYC).", "anneals by molecular dynamics, and relaxations with a learned potential, and not DFT (70 atoms): 98 s on one shared H100.", "relaxations with a learned potential, and not DFT (70 atoms): 1 s on one shared H100.", "rev-vdW-DF2 relaxation of a slab in our DFT code, 5 runs (70 atoms): 57 to 90 s each on 16 vCPUs (AMD EPYC, Intel Xeon).", "rev-vdW-DF2 single point on a slab in our DFT code, with a search for lower electronic states, 4 runs (70 to 80 atoms): 27 to 243 s each on 16 vCPUs (AMD EPYC, Intel Xeon).", "a search for a fragment's poses with the learned potential PET-MAD (74 atoms): 613 s on 16 vCPUs (AMD EPYC).", "a search for a step's saddles with the learned potential PET-MAD, 2 runs (74 to 80 atoms): 274 to 592 s each on 16 vCPUs (AMD EPYC, Intel Xeon).", "a search for a fragment's poses among spectators with the learned potential PET-MAD (80 atoms): 531 s on 16 vCPUs (Intel Xeon).", "rev-vdW-DF2 search for a saddle and its ends in our DFT code, with the learned potential PET-MAD choosing the steps (80 atoms): 663 s on 16 vCPUs (AMD EPYC).", "r²SCAN+rVV10 single point on a slab in our DFT code, with a search for lower electronic states, 2 runs (70 to 80 atoms): 129 to 138 s each on 16 vCPUs (AMD EPYC, Intel Xeon).", "optB88-vdW single point on a slab in our DFT code, with a search for lower electronic states, 2 runs (70 to 80 atoms): 39 to 68 s each on 16 vCPUs (Intel Xeon).", "RPBE single point on a slab in our DFT code, with a search for lower electronic states, 2 runs (70 to 80 atoms): 28 to 68 s each on 16 vCPUs (AMD EPYC, Intel Xeon).", "rev-vdW-DF2 force constants of an adsorbate by finite differences in our DFT code, 2 runs (80 atoms): 302 to 319 s each on 16 vCPUs (AMD EPYC)."]}